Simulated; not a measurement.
{"formula": "PaRhSbH", "space_group": "P3m1", "property": "band gap", "method": {"name": "HSE06, without phonons or spin–orbit coupling, but for the values that name the coupling", "program": "dft", "known_error": "In our three tests on gaps that end in an empty f level, HSE06 without spin–orbit coupling lay 0 to 1.1 eV above the measured optical gap."}, "notes": ["In our tests on eight semiconductors of Ru or Ir, HSE06's gaps were 0.3 eV wider than measured on average, and r²SCAN's were the nearer in six.", "HSE06's band edges were sought on its k-mesh, at points where the ground state's bands lie at or near their edges, and where its own levels pointed to a narrower gap. So a place that symmetry doesn't fix is usually taken from those bands, and is only rough.", "The change that spin–orbit coupling makes to the gap is from HSE06 made self-consistent with it.", "Coordinates of k are in the reciprocal axes of the conventional cell.", "The remaining notes are on the crystal's structure and ground state.", "Few compounds of Pa have been made, so a missing competing phase is likelier than usual.", "The ground state's two gaps alone don't show whether spin–orbit coupling has inverted the bands."], "caution": "Some of these results are doubtful; see the notes after them.", "structure": {"cell": {"a": 4.363, "c": 4.201}, "sites": [["Pa", "1a", 0, 0, 0], ["Rh", "1b", "1/3", "2/3", 0.3538], ["Sb", "1c", "2/3", "1/3", 0.5351], ["H", "1b", "1/3", "2/3", 0.9555]], "relaxed_in": "r²SCAN", "starting_structure": "a calculated one from the Alexandria database"}, "values": {"band_gap_eV": 0.55, "gap_type": "indirect", "valence_top_at": "M", "conduction_bottom_at": "near k = (0.13, 0.11, 0.02)", "least_direct_gap_eV": 0.82, "least_direct_gap_at": "near k = (0.23, 0, 0.13)", "band_gap_with_spin_orbit_eV": 0.35, "least_direct_gap_with_spin_orbit_eV": 0.58}, "ground_state": {"method": "r²SCAN", "program": "dft", "energy_above_hull_meV_per_atom": 5, "band_gap_eV": 0.28, "band_gap_with_spin_orbit_eV": 0.13, "magnetic_order": "none"}, "notes_on_the_results": {"notes": ["In so narrow a gap the coupling may have inverted the bands, which this calculation doesn't check."]}, "run_times": {"this_property": ["HSE06 single point with band energies, 3 runs (4 atoms, 252 k-points): from 58 s (bands at 8 k-points) to 91 s (bands at 15 k-points) on 16 vCPUs (Intel Xeon), summing to 3.8 min.", "HSE06 single point (4 atoms, 252 k-points): 30 s on 16 vCPUs (Intel Xeon).", "HSE06+SOC single point with band energies, 4 runs (4 atoms, 252 k-points): from 2.2 min (bands at 1 k-point) to 7.9 min (bands at 14 k-points) on 16 vCPUs, summing to 19 min.", "Together these used 6.1 vCPU-hours."]}}